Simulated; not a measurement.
{"formula": "Cd2Sn2SbP3", "space_group": "C2", "property": "point defect", "of": {"defect": "Nb on Sn's site"}, "method": {"name": "DD-RSH-CAM supercell at one k-point, with the atoms held where r²SCAN+rVV10 left them after a search in PBEsol, and corrected for its size", "program": "Our DFT code for the hybrid's energies, with VASP 6.6.1 for the search and the defect's orbitals, our DFT code for the band gap and the permittivities, and pydefect 0.10.1 for the correction", "known_error": "Seventeen donors' levels were 0.19 eV from measured ones on average, but the six deeper than 0.1 eV were 0.4 off and the worst 1.7. Those checks against measurement, and any on this hybrid's levels in the notes, took its energies from VASP, and weren't repeated with our DFT code's, which are used here."}, "notes": ["Those differ slightly, which adds to the error of any difference between the runs, and can by itself fail a check.", "Where Nb has a partly filled d or f shell, its levels are less sure, since its structures and spins come from semilocal functionals, and a hybrid too can misplace such a shell.", "Only the nearest neighbours are listed, so longer bonds may be left out."], "caution": "Some of these results are doubtful; see the notes after them.", "structure": {"cell": {"a": 13.273, "b": 6.029, "c": 6.097, "beta": 116.65}, "sites": [["Cd", "4c", 0.1358, 0, 0.8632], ["Sn", "4c", 0.1286, 0.5332, 0.3909], ["Sb", "2a", 0, 0.2603, 0], ["P", "2b", 0, 0.7672, 0.5], ["P", "4c", 0.2505, 0.2739, 0.7393]], "relaxed_in": "r²SCAN+rVV10", "starting_structure": "a calculated one from the Open Quantum Materials Database"}, "values": {"host_band_gap_eV": 0.79, "stable_charges": [1, 0], "transition_levels": [{"charges": "+1/0", "above_valence_band_eV": 0.33, "below_conduction_band_eV": 0.46}]}, "ground_state": {"method": "r²SCAN+rVV10", "program": "our DFT code", "energy_above_hull_meV_per_atom": 25, "magnetic_order": "none"}, "notes_on_the_results": {"notes": ["Charges from +1 to −3 were calculated, in a supercell of 48 atoms whose images lie 11.3 Å apart. There, at one mean-value k-point, away from Γ, VASP relaxed 20 defect structures with PBEsol, and then, with r²SCAN+rVV10, the best at each charge that the defect held. A relaxation stops, often at its first step in the second functional, once it is predicted to gain under 4 meV more in the first or 8 meV in the second, and that gain is counted. One that runs out of steps may have up to 50 meV left. The size correction (after Kumagai and Oba) uses a static permittivity of 13.3 to 14.7 by axis, from our DFT code's perturbation theory with r²SCAN. That functional gives this crystal a direct gap of only 0.48 eV, so the permittivity is a rough one, from a coarse k-mesh that avoids the points of high symmetry.", "VASP then ran DD-RSH-CAM on four of the defect's structures and on the perfect cell, with the atoms held. Those are the states that were stable in r²SCAN or might become so, with any other spin that lay lowest in PBEsol but that neither of the two could hold, and the hybrid hasn't tested any other charge. The valence-band top is the perfect cell's highest level, moved by r²SCAN's step from its k-point to the true top, and the gap of 0.8 eV is DD-RSH-CAM's by our DFT code. These values leave out spin–orbit coupling, which narrows the ground state's gap by 0.05 eV. DD-RSH-CAM's share of exact exchange falls from 100% at short range to 8% at long range, which is the inverse of the crystal's electronic permittivity, and is half way between at 0.4 Å. Our DFT code then ran each of VASP's DD-RSH-CAM supercells again, with its own PAW files, starting from VASP's spins, and sought no other spin. The hybrid's energies and forces, the potentials for its size corrections and the perfect cell's levels are all our DFT code's. VASP's runs give only the shapes and heights of the defect's orbitals, which decide whether a state counts, and the atoms' shares of the spin.", "As the Fermi level rises through the gap, the defect's charge goes from +1 to 0. (+1/0) lies 0.33 eV above the valence-band top and 0.46 eV below the conduction-band bottom. No negative state was found to be stable in the gap (though the crossing (0/−1) lies only 0.23 eV inside the conduction band).", "Counting from the valence-band top, the study from r²SCAN+rVV10's energies, in HSE06's gap of 0.8 eV, has (+1/0) at 0.42 eV. That puts (+1/0) 0.39 eV below HSE06's conduction-band bottom.", "At a charge of +1, it has 3 P at 2.41 Å and 1 Sb at 2.69 Å, where Sn had 3 P at 2.54 Å and 1 Sb at 2.77 Å. At a charge of 0, with one unpaired electron and 77% of the atoms' spin on one Nb, it has 3 P at 2.41 Å and 1 Sb at 2.67 Å, where Sn had 3 P at 2.54 Å and 1 Sb at 2.77 Å.", "The remaining notes are on the crystal's structure and ground state.", "In r²SCAN+rVV10, a gap as narrow as this crystal's is often half the real one, or less."]}, "run_times": {"this_property": ["Our DFT code, r²SCAN DFPT permittivity and Born charges with their ground state (8 atoms, 200 k-points, further k-points of its own for the field's response): 3.2 min on 16 vCPUs (AMD EPYC).", "Our DFT code, RPA@r²SCAN dielectric matrix at one q-point with its ground state (8 atoms, 4 k-points, 910 empty bands, 150 eV screening cutoff): 14 s on 16 vCPUs (AMD EPYC).", "Our DFT code, DD-RSH-CAM single point (8 atoms, 75 k-points): 59 s on 16 vCPUs (AMD EPYC).", "Our DFT code, DD-RSH-CAM's screened stand-in single point with band energies (8 atoms, 75 k-points, bands at 1 k-point): 69 s on 16 vCPUs (AMD EPYC).", "Our DFT code, r²SCAN single point, 2 runs (8 atoms): 21 s (50 k-points) and 29 s (200 k-points) on 4 vCPUs.", "Our DFT code, r²SCAN single point with band energies, 2 runs (8 atoms, 120 k-points): 11 s (bands at 5 k-points) and 71 s (bands at 180 k-points) on 4 vCPUs.", "Our DFT code, HSE06 single point with band energies (8 atoms, 75 k-points, bands at 1 k-point): 83 s on 16 vCPUs (AMD EPYC).", "Our DFT code, r²SCAN single point with band energies (8 atoms, 5×5×5 k-mesh, bands at 4 k-points): 10 s on 4 vCPUs (AMD EPYC 9R45).", "Our DFT code, r²SCAN DFPT permittivity and Born charges with their ground state (8 atoms, 48 k-points): 8.2 min on 4 vCPUs (Intel Xeon Platinum 8488C).", "Our DFT code, r²SCAN DFPT Γ-point phonons with their ground state (8 atoms, 48 k-points): 40 min on 4 vCPUs (Intel Xeon 6975P-C).", "pydefect, finite-size charge corrections, 34 runs: 2 to 5 s each on 4 vCPUs, summing to 73 s.", "Our DFT code, DD-RSH-CAM single point of a supercell, 5 runs (48 atoms, 1 k-point): from 2.1 min to 4.6 min (spin-polarised) on 4 vCPUs (Intel Xeon), summing to 16 min.", "Its runs, timed or not, include those on the perfect crystal, and the semilocal search for the defect's structures."]}}